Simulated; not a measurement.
{"formula": "La4ScTe5", "space_group": "R-3m", "property": "plasma frequency and Fermi velocity", "method": {"name": "r²SCAN+rVV10", "program": "The DFT code and BoltzTraP2 26.3.1", "known_error": "In our tests on 28 metals, its plasma frequencies missed the measured ones by 13% in the median and were mostly too high, most of all in the magnets Fe and FeSn, at 1.7 and 2.6 times the measured."}, "notes": ["BoltzTraP2 interpolated the bands from 3813 irreducible k-points. The sums over the Fermi surface are at 300 K, without spin–orbit coupling. The plasma frequency is Drude's, unscreened. All electrons are taken to have one mean free path λ, which isn't calculated. Correlations that make electrons heavier are left out."], "structure": {"cell": {"a": 4.44, "c": 56.033}, "sites": [["La", "6c", 0, 0, 0.2015], ["La", "6c", 0, 0, 0.396], ["Sc", "3a", 0, 0, 0], ["Te", "3b", 0, 0, 0.5], ["Te", "6c", 0, 0, 0.0971], ["Te", "6c", 0, 0, 0.306]], "relaxed_in": "r²SCAN+rVV10", "starting_structure": "a calculated one from the Alexandria database"}, "values": {"plasma_frequency_eV": 4.3, "rms_fermi_velocity_1e5_m_per_s": 5.74, "resistivity_times_mean_free_path_1e-16_ohm_m2": 16.6, "lowest_plasma_frequency_eV": 4.19, "highest_plasma_frequency_eV": 4.49, "resistivity_times_mean_free_path_along_best_axis_1e-16_ohm_m2": 15.7, "resistivity_times_mean_free_path_along_worst_axis_1e-16_ohm_m2": 17.1}, "ground_state": {"method": "r²SCAN+rVV10", "program": "dft", "energy_above_hull_meV_per_atom": 29, "magnetic_order": "none"}, "notes_on_the_results": {"notes": ["The plasma frequency is 4.19 eV in the ab plane and 4.49 along c, with a root mean square of 4.30. On their own k-mesh, these sums have 0.68 states per eV and atom at the Fermi level.", "The resistivity times λ is 17.1 × 10⁻¹⁶ Ω m² in the ab plane and 15.7 along c, with a harmonic mean of 16.6."]}, "run_times": {"this_property": ["r²SCAN+rVV10 single point with band energies, 13 runs (10 atoms, 169 k-points): from 11 s (bands at 30 k-points) to 85 s (bands at 1,403 k-points) on 16 vCPUs (AMD EPYC), summing to 9.8 min.", "BoltzTraP2, band interpolation and Boltzmann transport, 5 runs (10 atoms, 8 bands): from 4 s (30 irreducible k-points) to 18 s (1,403 irreducible k-points) on 4 vCPUs (AMD EPYC), summing to 41 s.", "BoltzTraP2, band interpolation and Boltzmann transport (10 atoms, 8 bands, 3,813 irreducible k-points): 55 s on 32 vCPUs (AMD EPYC).", "Together these used 3.2 vCPU-hours."]}}